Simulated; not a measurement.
{"formula": "AgNi2RuO6", "space_group": "R3", "property": "refractive index and optical absorption", "method": {"name": "r²SCAN+U by independent particles, moved to HSE06's gap, without excitons, local fields, phonons or spin–orbit coupling", "program": "dft", "known_error": "We have no test on magnets, and in our tests on 54 other crystals with direct gaps over 1.2 eV, it missed the refractive index measured below the gap by 3% on average."}, "notes": ["The onsets share the error of HSE06's gap. In our tests on 44 magnetic insulators of 3d metals, HSE06 missed the measured gap, mostly an edge of absorption, by 0.7 eV on average, and was usually too wide.", "Coordinates of k are in the reciprocal axes of the conventional cell.", "The remaining notes are on the crystal's structure and ground state.", "r²SCAN+U can choose the wrong magnetic order, or give one to a crystal that really has none."], "caution": "Some of these results are doubtful; see the notes after them.", "structure": {"cell": {"a": 5.136, "c": 14.003}, "sites": [["Ag", "3a", 0, 0, 0], ["Ni", "3a", 0, 0, 0.2038], ["Ni", "3a", 0, 0, 0.7073], ["Ru", "3a", 0, 0, 0.5067], ["O", "9b", 0.0023, 0.3485, 0.7778], ["O", "9b", 0.0597, 0.6915, 0.2689]], "relaxed_in": "r²SCAN+U (U = 2.4 eV on Ni)", "starting_structure": "a calculated one from the Alexandria database"}, "values": {"refractive_index_at_long_wavelengths": 3.95, "electronic_permittivity": 15.6, "refractive_index_at_589_nm": 3.02, "refractive_index_at_589_nm_by_polarisation": {"across c": 2.99, "along c": 3.12}, "birefringence_at_long_wavelengths": 0.195, "birefringence_at_589_nm": 0.13, "abbe_number": null, "onset_of_direct_absorption_at_1_per_μm_eV": 1.32, "onset_above_band_gap_eV": 0.12, "onset_of_direct_absorption_at_10_per_μm_eV": 1.35, "direct_absorption_at_589_nm_per_μm": 47, "efficiency_of_an_ideal_solar_cell_0.5_μm_thick_by_direct_absorption_percent": 29.3}, "ground_state": {"method": "r²SCAN+U", "program": "dft", "energy_above_hull_meV_per_atom": 54, "magnetic_order": "ferrimagnetic"}, "notes_on_the_results": {"notes": ["Every transition is moved up by 0.87 eV, which makes the least direct gap 1.32 eV, as in HSE06. The band gap in HSE06 is 1.19 eV, and without phonons nothing is absorbed between the two.", "The transition across r²SCAN+U's least direct gap, at a point near k = (0.3, −0.17, 0.97), is weak: its Kane energy 2|p|²/m is 0.28 eV, as a mean over polarisations (0.18 across c and 0.49 along c). No transition at that point up to 3.0 eV higher has a mean Kane energy of 1 eV. But absorption is strong just above that gap, so the transition across the least direct gap doesn't describe the edge.", "Up to 8 eV, the mean ε₂, smoothed, has peaks of 28 at 1.5 eV and 5.4 at 7.1 eV.", "Light of 589 nm lies above the direct gap, so the index there is the real part of a complex one, which we haven't tested and which can change fast with the wavelength. The mean index doesn't rise from 656 nm to 486, where it is 3.45 and 2.82, so it has no Abbe number.", "Sunlight (AM1.5G) offers 40.3 mA/cm² above the band gap of 1.19 eV, of which a film 500 nm thick on a mirror, with no reflection at its front, absorbs 35.5 by direct transitions. With only the radiative loss of a perfect absorber with that gap, a film's efficiency would be 29.3%. That is as uncertain as the absorption near the edge.", "The shift exceeds the gap that it corrects, so the strength of the absorption near the edge is uncertain. Where that absorption is strong, the index is uncertain too, even at long wavelengths. In a magnet one shift for all transitions is crude, and those within an ion's own shell, which colour many such crystals, are missing.", "HSE06 can hold up moments and open a false gap in a compound of a 4d or 5d metal that is really a metal, as many ruthenates and molybdates are.", "The remaining notes are on the crystal's structure and ground state.", "The crystal has moments on Ag and Ru, which have no U, and in our tests on such compounds the gap in r²SCAN+U was typically a third of HSE06's.", "The ground state leaves out spin–orbit coupling, which is strong on Ru, and can change or remove the moments, and with them the order and any gap."]}, "run_times": {"this_property": ["HSE06 single point with band energies (10 atoms, 4×4×4 k-mesh, bands at 5 k-points, spin-polarised): 39 s on 16 vCPUs (AMD EPYC).", "r²SCAN+U single point with independent-particle optics, 2 runs (10 atoms, 432 k-points, spin-polarised): 45 s (1 k-point for the optics, 27 empty bands) and 2.6 min (41 empty bands) on 16 vCPUs (AMD EPYC).", "Together these used 64 vCPU-minutes."]}}